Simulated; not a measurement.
{"formula": "HfW2O8", "space_group": "P2_13", "property": "phonon spectrum", "method": {"name": "harmonic phonons by finite displacements in r²SCAN", "program": "The DFT code for the forces and phonopy 4.13 for the interpolation, with our own scripts for the force constants and sums", "known_error": "In our tests of r²SCAN on insulators without moments, the highest optical frequency at Γ, without any longitudinal shift, was typically 1.3% from the measured one (91 crystals) and the entropy at 298 K 1.2% (62), with nine in ten within about 6 and 4%, but one soft polar mode was 30% too low."}, "notes": ["The force constants are from frozen waves at 4 distinct wavevectors, on a superlattice that is at least 18 Å across.", "The LO–TO splitting is from Born charges and ε∞ found by perturbation theory with r²SCAN.", "The sums over the modes are given whether or not the crystal survives to each temperature, and leave out anharmonicity and thermal expansion.", "An instability between the calculated wavevectors could be missed, as could a weak one to a uniform strain.", "The Debye temperature is that of a Debye spectrum with the same mean frequency, and can lie far from the usual one, which rests on the sound waves.", "The dispersion's lines are in the reciprocal axes of the conventional cell, and run from Γ up to the wave that doubles the primitive cell. A point with * is interpolated, which is least sure for the lowest branches, and can make a real mode imaginary. At ζ = 0 the longitudinal modes have their shift for that direction. Only the lowest and the highest modes are listed, and … stands for the rest.", "The values leave out spin–orbit coupling.", "The remaining notes are on the crystal's structure and ground state.", "In a wide-gap oxide of Ti, V, Nb, Ta, Mo or W, the gap in r²SCAN is typically 0 to 15% below the measured edge of absorption, by our tests."], "structure": {"cell": {"a": 9.171}, "sites": [["Hf", "4a", 0.2515, 0.2515, 0.2515], ["W", "4a", 0.5913, 0.5913, 0.5913], ["W", "4a", 0.8509, 0.8509, 0.8509], ["O", "4a", 0.4834, 0.4834, 0.4834], ["O", "4a", 0.7418, 0.7418, 0.7418], ["O", "12b", 0.038, 0.8069, 0.8178], ["O", "12b", 0.0446, 0.3028, 0.188]], "relaxed_in": "r²SCAN", "starting_structure": "a calculated one from the Materials Project"}, "values": {"has_imaginary_modes": false, "highest_frequency_cm-1": 1046, "optical_frequencies_at_gamma_cm-1": [39, 39, 39, 40, 40, 55, 64, 64, 64, 68, 68, 68, 73, 75, 75, 75, 94, 94, 94, 97, 97, 103, 103, 103, 120, 129, 129, 129, 142, 142, 165, 165, 165, 169, 169, 169, 170, 170, 175, 175, 175, 180, 180, 180, 196, 196, 196, 209, 214, 214, 218, 219, 219, 219, 239, 239, 239, 286, 287, 287, 287, 287, 287, 295, 295, 295, 299, 299, 299, 306, 306, 306, 310, 310, 321, 321, 321, 331, 331, 335, 335, 335, 341, 341, 341, 351, 362, 362, 362, 384, 384, 384, 389, 389, 393, 393, 393, 756, 756, 756, 760, 760, 771, 771, 771, 811, 811, 813, 813, 813, 871, 878, 878, 878, 915, 915, 915, 941, 1009, 1009, 1009, 1024, 1024, 1024, 1037, 1038, 1038, 1038, 1042], "frequencies_at_zone_boundary_cm-1": {"X": [30, 30, 34, 34, 43, 43, 52, 52, 58, 58, 60, 60, 69, 69, 78, 78, 87, 87, 91, 91, 94, 94, 99, 99, 108, 108, 116, 116, 125, 125, 130, 130, 148, 148, 158, 158, 164, 164, 169, 169, 173, 173, 178, 178, 181, 181, 196, 196, 197, 197, 200, 200, 217, 217, 220, 220, 239, 239, 240, 240, 283, 283, 288, 288, 292, 292, 293, 293, 297, 297, 307, 307, 310, 310, 312, 312, 314, 314, 318, 318, 329, 329, 335, 335, 337, 337, 340, 340, 358, 358, 370, 370, 384, 384, 391, 391, 392, 392, 396, 396, 758, 758, 758, 758, 766, 766, 787, 787, 808, 808, 813, 813, 871, 871, 873, 873, 908, 908, 928, 928, 993, 993, 1015, 1015, 1019, 1019, 1029, 1029, 1041, 1041, 1043, 1043], "M": [33, 33, 34, 34, 48, 48, 49, 49, 62, 62, 63, 63, 73, 73, 78, 78, 90, 90, 93, 93, 98, 98, 99, 99, 114, 114, 120, 120, 128, 128, 129, 129, 143, 143, 150, 150, 160, 160, 167, 167, 174, 174, 176, 176, 183, 183, 186, 186, 195, 195, 196, 196, 218, 218, 227, 227, 239, 239, 243, 243, 282, 282, 288, 288, 290, 290, 295, 295, 299, 299, 303, 303, 310, 310, 312, 312, 314, 314, 325, 325, 326, 326, 330, 330, 336, 336, 337, 337, 362, 362, 374, 374, 388, 388, 390, 390, 394, 394, 395, 395, 755, 755, 758, 758, 766, 766, 784, 784, 808, 808, 812, 812, 872, 872, 874, 874, 914, 914, 921, 921, 1000, 1000, 1007, 1007, 1021, 1021, 1025, 1025, 1043, 1043, 1044, 1044], "R": [41, 41, 41, 41, 46, 46, 46, 46, 52, 52, 52, 52, 80, 80, 80, 80, 92, 92, 92, 92, 101, 101, 101, 101, 118, 118, 118, 118, 131, 131, 131, 131, 151, 151, 151, 151, 164, 164, 164, 164, 170, 170, 170, 170, 180, 180, 180, 180, 190, 190, 190, 190, 225, 225, 225, 225, 240, 240, 240, 240, 288, 288, 288, 288, 291, 291, 291, 291, 302, 302, 302, 302, 305, 305, 305, 305, 322, 322, 322, 322, 326, 326, 326, 326, 336, 336, 336, 336, 374, 374, 374, 374, 389, 389, 389, 389, 396, 396, 396, 396, 755, 755, 755, 755, 770, 770, 770, 770, 814, 814, 814, 814, 876, 876, 876, 876, 917, 917, 917, 917, 1005, 1005, 1005, 1005, 1020, 1020, 1020, 1020, 1045, 1045, 1045, 1045]}, "dispersion_cm-1": {"(ζ, 0, 0)": {"ζ = 0": [0, 0, 0, 39, 39, 40, 40, 40, 55, 64, 64, 64, 68, 68, 68, 73, 75, 75, 77, 94, 94, 95, 97, 97, 103, 103, 105, "…", 1015, 1024, 1024, 1024, 1037, 1038, 1038, 1038, 1042], "ζ = 1/4*": [19, 20, 35, 37, 41, 43, 49, 50, 50, 53, 59, 63, 68, 69, 74, "…", 1034, 1040, 1040, 1040, 1043], "ζ = 1/2": [30, 30, 34, 34, 43, 43, 52, 52, 58, 58, 60, 60, 69, 69, 77, 77, 87, 87, 91, 91, 94, 94, 99, 99, 108, 108, 116, 116, 125, 125, "…", 1015, 1015, 1019, 1019, 1029, 1029, 1041, 1041, 1043, 1043]}, "(ζ, ζ, 0)": {"ζ = 0": [0, 0, 0, 39, 39, 40, 40, 40, 55, 64, 64, 64, 68, 68, 68, 73, 75, 75, 77, 94, 94, 95, 97, 97, 103, 103, 105, "…", 1015, 1024, 1024, 1024, 1037, 1038, 1038, 1038, 1042], "ζ = 1/4*": [24, 26, 32, 35, 40, 44, 50, 53, 56, 57, 59, 62, 69, 71, 77, "…", 1031, 1041, 1041, 1042, 1044], "ζ = 1/2": [33, 33, 35, 35, 48, 48, 49, 49, 62, 62, 63, 63, 73, 73, 78, 78, 90, 90, 93, 93, 98, 98, 99, 99, 114, 114, 120, 120, 128, 128, "…", 1007, 1007, 1021, 1021, 1025, 1025, 1043, 1043, 1044, 1044]}, "(ζ, ζ, ζ)": {"ζ = 0": [0, 0, 0, 39, 39, 40, 40, 40, 55, 64, 64, 64, 68, 68, 68, 73, 75, 75, 77, 94, 94, 95, 97, 97, 103, 103, 105, "…", 1015, 1024, 1024, 1024, 1037, 1038, 1038, 1038, 1042], "ζ = 1/4*": [27, 29, 33, 36, 37, 42, 46, 47, 53, 63, 65, 68, 73, 76, 77, "…", 1029, 1042, 1042, 1043, 1045], "ζ = 1/2": [41, 41, 41, 41, 46, 46, 46, 46, 52, 52, 52, 52, 80, 80, 80, 80, 92, 92, 92, 92, 101, 101, 101, 101, 118, 118, 118, 118, 131, 131, 131, 131, 151, 151, 151, 151, 164, 164, 164, 164, 170, 170, 170, 170, 180, 180, 180, 180, 190, 190, 190, 190, 225, 225, 225, 225, 240, 240, 240, 240, "…", 876, 876, 876, 876, 917, 917, 917, 917, 1005, 1005, 1005, 1005, 1020, 1020, 1020, 1020, 1045, 1045, 1045, 1045]}}, "density_of_states": {"bin_width_cm-1": 100, "percent_of_modes": [17, 21, 15, 23, 0, 0, 0, 6, 6, 4, 8]}, "mean_frequency_cm-1": 379, "mean_frequency_by_element_cm-1": {"Hf": 160, "W": 208, "O": 449}, "debye_temperature_of_the_mean_frequency_K": 727, "widest_gap_cm-1": 356, "branch_groups": [{"branches": 60, "range_cm-1": [0, 253], "kinetic_energy_percent": {"O": 52, "W": 30, "Hf": 18}}, {"branches": 28, "range_cm-1": [282, 341], "kinetic_energy_percent": {"O": 85, "W": 13}}, {"branches": 4, "range_cm-1": [351, 378], "kinetic_energy_percent": {"O": 89}}, {"branches": 8, "range_cm-1": [384, 398], "kinetic_energy_percent": {"O": 97}}, {"branches": 8, "range_cm-1": [754, 801], "kinetic_energy_percent": {"O": 90, "W": 10}}, {"branches": 4, "range_cm-1": [808, 814], "kinetic_energy_percent": {"O": 90}}, {"branches": 4, "range_cm-1": [864, 879], "kinetic_energy_percent": {"O": 91}}, {"branches": 4, "range_cm-1": [900, 941], "kinetic_energy_percent": {"O": 92}}, {"branches": 12, "range_cm-1": [975, 1046], "kinetic_energy_percent": {"O": 96}}], "zero_point_energy_meV_per_atom": 70.5, "vibrational_free_energy_meV_per_atom": {"50 K": 70, "100 K": 67, "200 K": 54, "298 K": 33, "600 K": -65, "1000 K": -250}, "vibrational_entropy_J_per_K_mol_atoms": {"50 K": 3.0, "100 K": 7.9, "200 K": 16.8, "298 K": 23.6, "600 K": 38.1, "1000 K": 50.1}, "isochoric_heat_capacity_J_per_K_mol_atoms": {"50 K": 4.7, "100 K": 9.8, "200 K": 15.6, "298 K": 18.6, "600 K": 22.5, "1000 K": 24.0}, "isochoric_specific_heat_at_298_K_J_per_g_K": 0.303, "mean_on_site_force_constant_N_per_m": {"Hf": 350, "W": 1045, "O": 288}, "rms_displacement_along_one_axis_at_298_K_Å": {"Hf": 0.08, "W": 0.089, "O": 0.143}, "rms_displacement_along_one_axis_at_0_K_Å": {"Hf": 0.03, "W": 0.032, "O": 0.068}}, "ground_state": {"method": "r²SCAN", "program": "dft", "energy_above_hull_meV_per_atom": 40, "magnetic_order": "none"}, "notes_on_the_results": {"notes": ["The optical frequencies at Γ are without the shift of the longitudinal modes, which takes none above the highest.", "The zone's boundary is listed only where a wave doubles the cell. The softest mode there has 50% of its kinetic energy on W, 26% on Hf and 24% on O, and moves the atoms mostly across the wavevector. O moves furthest."]}, "run_times": {"this_property": ["r²SCAN single point (44 atoms, 16 k-points): 35 s on 4 vCPUs (AMD EPYC).", "r²SCAN single point, 99 runs: from 14 s (44 atoms, 16 k-points) to 1.8 min (88 atoms, 8 k-points) on 16 vCPUs, summing to 64 min.", "r²SCAN DFPT permittivity and Born charges with their ground state (44 atoms, 3×3×3 k-mesh, further k-points of its own for the field's response): 40 s on 16 vCPUs (AMD EPYC).", "phonopy, phonon spectrum and thermal properties from given force constants (44 atoms): 8 s on 4 vCPUs (Intel Xeon).", "phonopy, phonon density of states from given force constants (44 atoms): 2 s on 4 vCPUs (Intel Xeon).", "phonopy, phonon dispersion from given force constants (44 atoms): 3 s on 4 vCPUs (Intel Xeon).", "Together these used 17 vCPU-hours."]}}